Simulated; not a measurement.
{"formula": "MgPaI6", "space_group": "C2/m", "property": "orbital make-up of the electronic states", "method": {"name": "r²SCAN+rVV10, with Löwdin's projections of the states", "program": "our DFT code", "known_error": "In our tests on 61 crystals, our DFT code and VASP agreed within 0.05 eV on a centre and 1 point on a share nine times in ten, but another choice of orbitals often changes a share by 10 to 60% of itself, and typically moves a centre by 0.1 eV, or by 0.3 for an early metal's d and 0.7 for a metal's p."}, "notes": ["Our DFT code projects the states on free atoms' orbitals, made orthogonal by Löwdin's method, and our own script averages over energy, so counts and shares are approximate.", "A shell's centre is the mean energy of the middle 80% of its filled states, over all its element's atoms, and its marks are the means around their 10% and 90% points. Its count includes its share of the bonds, so a formally empty shell has one too.", "Energies are from the valence-band top, and states are counted down to −12 eV, or −17 for Pa 6d and I 5p. A shell may have gaps between its marks, so its centre is a mean and needn't be a level. Weight in a distant band can pull a mark far out, and the centre too.", "In reality the 5f states of Pa are much changed by spin–orbit coupling and by correlation, which are left out, so their figures are only a rough guide.", "The shares of the highest filled and the lowest empty state are means over any states that are degenerate with them. Those within 0.3 eV can differ, since a flatter band nearby can outweigh that state.", "The rest of the states lies in shells that aren't named, such as most elements' outer s, or in no orbital, as between the atoms. Most metals' empty p shells aren't projected on, so their neighbours' counts and shares take in part of that weight.", "The d shell of Pa is wide enough to take in part of the neighbours' states, so its weight in the filled states can be too high.", "These states are calculated without spin–orbit coupling, which would split I 5p.", "The remaining notes are on the crystal's structure and ground state.", "Few compounds of Pa have been made, so a missing competing phase is likelier than usual.", "A partly filled 5f shell has several states in r²SCAN, and a calculation can end in one that is up to 0.1 eV per atom above the lowest, with another gap and another ranking of the magnetic orders.", "r²SCAN puts the filled 5f levels of protactinium too high and the empty ones too low, so the real gap may be much wider than r²SCAN's, as it was by 1.5 to 2 eV in our tests of three dioxides.", "With spin–orbit coupling a gap in r²SCAN+rVV10 is usually too narrow, so it needn't be nearer the real one than the gap without.", "r²SCAN+rVV10 can choose the wrong magnetic order, or give one to a crystal that really has none."], "caution": "The crystal's structure or ground state is in some doubt; see the notes after the results.", "structure": {"cell": {"a": 7.326, "b": 12.808, "c": 7.331, "beta": 109.48}, "sites": [["Mg", "2a", 0, 0, 0], ["Pa", "2d", 0, 0.5, 0.5], ["I", "4i", 0.2514, 0, 0.7517], ["I", "8j", 0.2369, 0.1635, 0.2402]], "relaxed_in": "r²SCAN+rVV10", "starting_structure": "a calculated one from the Alexandria database"}, "values": {"filled_shells": {"Pa 6d": {"electrons_per_atom": 2.4, "centre_eV": null, "lower_mark_eV": null, "upper_mark_eV": -2.3}, "Pa 5f": {"electrons_per_atom": 1.9, "centre_eV": -0.89, "lower_mark_eV": -2.6, "upper_mark_eV": 0.0}, "I 5p": {"electrons_per_atom": 5.3, "centre_eV": -2.66, "lower_mark_eV": -4.1, "upper_mark_eV": -1.5}}, "shares_within_0.3_eV_of_the_valence_band_top_percent": {"Pa 5f": 99}, "shares_within_0.3_eV_of_the_conduction_band_bottom_percent": {"Pa 5f": 85, "I 5p": 11, "Pa 6d": 1, "the rest": 3}, "shares_of_the_highest_filled_state_percent": {"Pa 5f": 100}, "shares_of_the_lowest_empty_state_percent": {"Pa 5f": 89, "I 5p": 8, "the rest": 3}, "other_spins_edge_below_the_valence_band_top_eV": 1.17, "other_spins_edge_above_the_conduction_band_bottom_eV": 0.53, "top_and_bottom_have_opposite_spins": false}, "ground_state": {"method": "r²SCAN+rVV10", "program": "our DFT code", "energy_above_hull_meV_per_atom": 33, "magnetic_order": "ferromagnetic", "kind_of_order_is_decided_in_this_method": false}, "notes_on_the_results": {"notes": ["Part of Pa 6d lies far down, among the s bands, which pull its lower mark down to −12.8 eV, and can pull its centre too, which comes out at −4.46 eV, so neither is given as a value.", "The remaining notes are on the crystal's structure and ground state.", "The ground state's moments on protactinium are the spins alone, without the orbital moments that spin–orbit coupling brings. The real moments on protactinium, and their order, may be quite different, or they may vanish.", "The magnetic order is undecided, since the lowest states are too close to rank with confidence. The spins lie 7.3 Å or more apart and hardly couple, so they would be paramagnetic at all but the lowest temperatures."]}, "run_times": {"this_property": ["Our DFT code, r²SCAN+rVV10 single point with density of states (8 atoms, 4×4×4 k-mesh, 648-point k-mesh for the density of states, spin-polarised): 2.2 min on 16 vCPUs (Intel Xeon)."]}}